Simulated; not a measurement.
{"formula": "Rb2NaNiBr6", "space_group": "R-3m", "property": "relaxed structure and formation energy", "method": {"name": "r²SCAN+U+rVV10 (U = 2.4 eV on Ni)", "program": "dft", "known_error": "On oxides and halides with a U in our tests, it missed measured formation enthalpies by 0.03 eV per atom and volumes by 2% on average. Its competing phases and elements may have used any of our builds. Put on one zero, their energies agreed within 0.13 meV per atom in nine of ten, but about one magnetic run in fifty ended in another state."}, "notes": ["A learned potential took the relaxation's first steps, and DFT finished it. No distortion of lower symmetry was looked for, except any that an order of spins or orbitals brings, so the crystal may be unstable against one.", "The hull is built from a list of measured and predicted phases of these elements, in the same method. Most of those were relaxed by a learned potential and then loosely by DFT, which in a few left the potential's cell as it was.", "The energies of the metals with a U, and of O₂, F₂ and Cl₂, each have a shift that is fitted to measured formation enthalpies.", "The states at the Fermi level are averaged over about 0.1 eV.", "The formation energy is relative to bcc Rb, bcc Na, Ni's fitted energy and solid Br₂.", "Our list of phases has no other structure of this formula, so none was compared.", "r²SCAN+U+rVV10 can choose the wrong magnetic order, or give one to a crystal that really has none."], "caution": "Some of these results are doubtful; see the notes after them.", "values": {"formation_energy_eV_per_atom": -1.289, "energy_above_hull_meV_per_atom": 91, "band_gap_eV": 0.0, "states_at_fermi_level_per_eV_per_atom": 0.53, "unenhanced_sommerfeld_coefficient_mJ_per_K2_per_mol_of_atoms": 1.25, "density_g_per_cm3": 4.07, "volume_Å3_per_atom": 29.88, "magnetic_order": "antiferromagnetic", "kind_of_order_is_decided_in_this_method": true, "net_moment_μB_per_formula_unit": 0.0, "dimensions_of_bonding": 3, "is_polar": false, "nearest_neighbours_Å": {"Ni–Br": 2.51, "Na–Br": 2.8, "Rb–Br": 3.68}, "neighbours": {"Rb": "12 Br (6 at 3.68, 3 at 3.78 and 3 at 3.88 Å) [RbBr₁₂ cuboctahedron]", "Na": "6 Br at 2.80 Å [NaBr₆ octahedron, angles 87 to 93°]", "Ni": "6 Br at 2.51 Å [NiBr₆ octahedron]", "Br": "1 Ni at 2.51 Å, 1 Na at 2.80 Å and 4 Rb (2 at 3.68, 1 at 3.78 and 1 at 3.88 Å)"}, "lowest_mixture_of_other_formulas": [{"formula": "RbNiBr3", "space_group": "P6_3/mmc", "share_of_atoms": 0.5, "formation_energy_eV_per_atom": -1.217, "structure_is_from": "the Materials Project"}, {"formula": "NaBr", "space_group": "Fm-3m", "share_of_atoms": 0.2, "formation_energy_eV_per_atom": -1.8, "structure_is_from": "the Materials Project"}, {"formula": "RbBr3", "space_group": "Pnma", "share_of_atoms": 0.2, "formation_energy_eV_per_atom": -1.063, "structure_is_by_analogy": true}, {"formula": "RbBr", "space_group": "Pm-3m", "share_of_atoms": 0.1, "formation_energy_eV_per_atom": -1.985, "structure_is_from": "the Materials Project"}], "energy_above_that_mixture_meV_per_atom": 91}, "structure": {"cell": {"a": 7.357, "c": 19.123}, "sites": [["Rb", "6c", 0, 0, 0.2499], ["Na", "3a", 0, 0, 0], ["Ni", "3b", 0, 0, 0.5], ["Br", "18h", 0.1592, 0.8408, 0.577]], "relaxed_in": "r²SCAN+U+rVV10 (U = 2.4 eV on Ni)", "before_relaxation": {"source": "a calculated one from the Alexandria database", "space_group": "Fm-3m", "cell": {"a": 10.802}, "sites": [["Rb", "8c", 0.25, 0.25, 0.25], ["Na", "4a", 0, 0, 0], ["Ni", "4b", 0.5, 0.5, 0.5], ["Br", "24e", 0.2701, 0, 0]]}}, "notes_on_the_results": {"notes": ["The crystal's relaxation began in space group Fm-3m with 10 atoms in the primitive cell, and didn't keep that symmetry.", "Through its 6 Br, Na shares corners with 6 Ni. Through its 6 Br, Ni shares corners with 6 Na. That count leaves out Rb.", "The RbBr in the mixture lies 3 meV per atom below its usual form, which is in space group Fm-3m (COD 9009737).", "Against the structure on which the magnetic orders were first compared, the lowest one's relaxation strains the crystal by up to 4.0%.", "Occupations of the d shells' natural orbitals, out of 1 for each spin, with U = 2.4 eV on Ni: Ni, majority 1.00 × 3, 0.97 × 2 and minority 1.00 × 3, 0.22 × 2.", "The electrons with a U may settle in several states, and this is the lowest that a search found in this cell.", "The crystal comes out as a metal with its U, which suits insulators: a U favours moments, and an order of charges or orbitals that would open a gap can be missed."]}, "run_times": {"relaxation_and_ground_state": ["The learned potential PET-OMat, first guess at the structure, which DFT may not use (10 atoms): 12 s on 4 vCPUs (AMD EPYC).", "r²SCAN+U+rVV10 single point, 13 runs: from 7 s (10 atoms, 4×4×4 k-mesh, light settings) to 24 s (20 atoms, 16 k-points, spin-polarised, light settings) on 4 vCPUs, summing to 2.9 min.", "r²SCAN+U+rVV10 single point, 9 runs (spin-polarised): from 9 s (10 atoms, 8×8×8 k-mesh) to 39 s (20 atoms, 256 k-points) on 16 vCPUs (Intel Xeon), summing to 2.5 min.", "r²SCAN+U+rVV10 search for the lowest filling of the orbitals, 3 runs (spin-polarised, light settings): from 25 s (10 atoms, 2×2×2 k-mesh) to 39 s (20 atoms, 4 k-points) on 4 vCPUs (Intel Xeon), summing to 93 s.", "r²SCAN+U+rVV10 relaxation, 4 runs (spin-polarised): from 13 s (10 atoms, 5×5×5 k-mesh, 5 steps) to 34 s (10 atoms, 5×5×5 k-mesh, 6 steps) on 16 vCPUs (Intel Xeon), summing to 1.8 min.", "r²SCAN+U+rVV10 single point with band energies (20 atoms, 256 k-points, bands at 48 k-points, spin-polarised): 72 s on 16 vCPUs (Intel Xeon).", "Together these used 1.8 vCPU-hours."]}}